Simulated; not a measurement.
{"material": "PtSeS on PtSTe", "family": "stacked monolayers of transition-metal dichalcogenides", "design": {"first": "PtSTe", "second": "PtSeS"}, "what": "The band offsets of one monolayer on another. The barrier for an electron is the second sheet's conduction edge less the first's, and for a hole the first's valence edge less the second's. Where a sheet's two faces are of different elements, the one named last faces the other sheet. A polar sheet's free structure may be given either way up. No sheet's stability was tested. Structures are Cartesian, in Å.", "method": "Each free sheet is relaxed in r²SCAN+rVV10 within its structure type, after a rough relaxation in PBEsol. Its band edges against the vacuum are HSE06's, with r²SCAN's shift by spin–orbit coupling. A slightly strained common cell, relaxed in r²SCAN+rVV10, adds the dipole that joining makes. It stands for a twisted or incommensurate stack, on which the spacing and binding depend. The sheets' mixing of states and screening of each other are left out, as are excitons, and an alloy is one ordered cell. All is in VASP, without spin polarisation.", "check_against_measurements": {"summary": "Five measured barriers for electrons, all between dichalcogenides of Mo, W or Pt, were missed by 0.07 eV on average, and the difference between two that share a sheet by 0.13 eV, against 0.29 for predicting no change. Three are differences of excitons' energies that neglect their binding, so are probably too small (Baranowski 2017, Catanzaro 2023, Zhao 2024), one is converted from a valence offset (Li 2021, with Goryca 2019's gaps), and the only one from tunnelling spectra was missed by 0.26 eV (Zhang 2025). No polar sheet, no sheet of Zr, Hf or Pd, and no gap or binding energy was checked.", "properties": {"barrier for electrons": {"bar": "missed, with only five measured junctions and four independent changes, where it asks for six of each (their error in a change was 0.13 eV, against 0.29 for predicting none)", "least_change_taken_as_resolved": "0.3 eV"}}, "failed": {"barrier for holes": "an error in a change of 1.12 eV, against a bar of 0.35 and 1.07 for predicting no change, mostly through three doubtful measurements among nine"}}, "first": {"name": "PtSTe", "formula": "PtTeS", "structure_type": "octahedra, like CdI₂", "edges_against_the_facing_vacuum_eV": {"r2SCAN": {"valence": -4.989, "conduction": -3.911}, "HSE06": {"valence": -5.158, "conduction": -3.717}, "HSE06_with_spin_orbit_shift": {"valence": -4.976, "conduction": -3.746}}, "edges_in_this_cell's_zone": ["Γ", "K"], "gap_eV": 1.23, "least_direct_gap_eV": 1.786, "vacuum_rise_from_far_to_facing_side_eV": -1.621, "before_relaxing": {"symbols": ["S", "Pt", "Te"], "cell": [[3.4463, 0.0, 0.0], [-1.72315, 2.984583, 0.0], [0.0, 0.0, 17.243592]], "positions": [[-0.0, 1.989722, 7.0], [0.0, 0.0, 8.359818], [1.72315, 0.994861, 10.243592]]}, "relaxed": {"symbols": ["S", "Pt", "Te"], "cell": [[3.755893, 0.0, 0.0], [-1.877947, 3.252699, 0.0], [0.0, 0.0, 16.6527]], "positions": [[-0.0, 2.168466, 7.0], [-0.0, 0.0, 8.208981], [1.877947, 1.084233, 9.6527]]}}, "second": {"name": "PtSeS", "formula": "PtSeS", "structure_type": "octahedra, like CdI₂", "edges_against_the_facing_vacuum_eV": {"r2SCAN": {"valence": -6.623, "conduction": -4.838}, "HSE06": {"valence": -6.923, "conduction": -4.655}, "HSE06_with_spin_orbit_shift": {"valence": -6.786, "conduction": -4.675}}, "edges_in_this_cell's_zone": ["Γ", "0.45 Å⁻¹ from Γ"], "gap_eV": 2.111, "least_direct_gap_eV": 2.29, "vacuum_rise_from_far_to_facing_side_eV": 0.744, "before_relaxing": {"symbols": ["S", "Pt", "Se"], "cell": [[3.4463, 0.0, 0.0], [-1.72315, 2.984583, 0.0], [0.0, 0.0, 16.970596]], "positions": [[-0.0, 1.989722, 7.0], [0.0, 0.0, 8.359818], [1.72315, 0.994861, 9.970596]]}, "relaxed": {"symbols": ["S", "Pt", "Se"], "cell": [[3.606292, 0.0, 0.0], [-1.803146, 3.12314, 0.0], [0.0, 0.0, 16.576884]], "positions": [[-0.0, 2.082093, 7.0], [-0.0, 0.0, 8.224162], [1.803146, 1.041047, 9.576884]]}}, "alignment": "type II, with electrons in PtSeS and holes in PtSTe, 0.71 eV apart", "barriers_from_first_into_second_eV": {"electron": -0.519, "hole": 1.4}, "stack": {"principal_strains": [[-0.0003, -0.0003], [0.0003, 0.0003]], "spacing_A": 3.506, "rigid_binding_meV_per_A2": 15.69, "rise_of_second_sheet_by_the_dipole_eV": 0.41, "before_relaxing": {"symbols": ["S", "Pt", "Te", "S", "Pt", "Te", "S", "Pt", "Te", "S", "Pt", "Te", "S", "Pt", "Te", "S", "Pt", "Te", "S", "Pt", "Te", "S", "Pt", "Te", "S", "Pt", "Te", "S", "Pt", "Te", "S", "Pt", "Te", "S", "Pt", "Te", "S", "Pt", "Se", "S", "Pt", "Se", "S", "Pt", "Se", "S", "Pt", "Se", "S", "Pt", "Se", "S", "Pt", "Se", "S", "Pt", "Se", "S", "Pt", "Se", "S", "Pt", "Se", "S", "Pt", "Se", "S", "Pt", "Se", "S", "Pt", "Se", "S", "Pt", "Se"], "cell": [[13.006733, 0.0, 0.0], [-6.503367, 11.264161, 0.0], [0.0, 0.0, 22.721584]], "positions": [[-1.083894, 9.386801, 7.0], [-3.251683, 9.386801, 8.208981], [-2.167789, 7.50944, 9.6527], [-1.083894, 5.63208, 7.0], [-3.251683, 5.632081, 8.208981], [-2.167789, 3.75472, 9.6527], [2.167789, 7.50944, 7.0], [-0.0, 7.509441, 8.208981], [1.083894, 5.63208, 9.6527], [5.419472, 9.386801, 7.0], [3.251683, 9.386801, 8.208981], [4.335578, 7.50944, 9.6527], [2.167789, 3.75472, 7.0], [-0.0, 3.75472, 8.208981], [1.083894, 1.87736, 9.6527], [5.419472, 5.63208, 7.0], [3.251683, 5.632081, 8.208981], [4.335578, 3.75472, 9.6527], [-4.335578, 7.50944, 7.0], [6.503367, 7.509441, 8.208981], [7.587261, 5.63208, 9.6527], [2.167789, -0.0, 7.0], [0.0, 0.0, 8.208981], [-5.419472, 9.3868, 9.6527], [5.419472, 1.87736, 7.0], [3.251683, 1.87736, 8.208981], [4.335578, -1e-06, 9.6527], [8.671156, 3.75472, 7.0], [6.503367, 3.75472, 8.208981], [7.587261, 1.87736, 9.6527], [8.671156, -0.0, 7.0], [6.503367, 0.0, 8.208981], [1.083894, 9.3868, 9.6527], [-1.083894, 1.87736, 7.0], [9.75505, 1.87736, 8.208981], [10.838945, -1e-06, 9.6527], [9.314662, 1.325299, 13.1447], [10.815439, 2.769422, 14.368862], [8.814402, 3.347071, 15.721584], [6.813367, 3.924721, 13.1447], [8.314144, 5.368844, 14.368862], [6.313108, 5.946493, 15.721584], [5.812849, 0.458825, 13.1447], [7.313626, 1.902948, 14.368862], [5.31259, 2.480597, 15.721584], [4.312072, 6.524142, 13.1447], [5.812849, 7.968265, 14.368862], [3.811813, 8.545915, 15.721584], [3.311554, 3.058247, 13.1447], [4.812331, 4.50237, 14.368862], [2.811295, 5.080019, 15.721584], [-4.192331, 10.856512, 13.1447], [3.811813, 1.036474, 14.368862], [1.810777, 1.614123, 15.721584], [1.810777, 9.123564, 13.1447], [3.311554, 10.567687, 14.368862], [1.310518, 11.145336, 15.721584], [0.810259, 5.657669, 13.1447], [2.311036, 7.101792, 14.368862], [0.31, 7.679441, 15.721584], [-0.190259, 2.191773, 13.1447], [1.310518, 3.635896, 14.368862], [-0.690518, 4.213545, 15.721584], [5.31259, 9.990038, 13.1447], [0.31, 0.17, 14.368862], [11.315697, 0.747649, 15.721584], [-1.691036, 8.25709, 13.1447], [-0.190259, 9.701213, 14.368862], [-2.191295, 10.278862, 15.721584], [10.31518, 4.791195, 13.1447], [-1.190777, 6.235318, 14.368862], [-3.191813, 6.812967, 15.721584], [7.813885, 7.390616, 13.1447], [-3.692072, 8.834739, 14.368862], [7.313625, 9.412388, 15.721584]]}, "relaxed": {"symbols": ["S", "Pt", "Te", "S", "Pt", "Te", "S", "Pt", "Te", "S", "Pt", "Te", "S", "Pt", "Te", "S", "Pt", "Te", "S", "Pt", "Te", "S", "Pt", "Te", "S", "Pt", "Te", "S", "Pt", "Te", "S", "Pt", "Te", "S", "Pt", "Te", "S", "Pt", "Se", "S", "Pt", "Se", "S", "Pt", "Se", "S", "Pt", "Se", "S", "Pt", "Se", "S", "Pt", "Se", "S", "Pt", "Se", "S", "Pt", "Se", "S", "Pt", "Se", "S", "Pt", "Se", "S", "Pt", "Se", "S", "Pt", "Se", "S", "Pt", "Se"], "cell": [[13.006733, 0.0, 0.0], [-6.503367, 11.264161, 0.0], [0.0, 0.0, 22.741605]], "positions": [[-1.08474, 9.389145, 7.001968], [-3.252982, 9.387679, 8.212971], [-2.171703, 7.502574, 9.65181], [-1.086316, 5.630081, 7.001445], [-3.252443, 5.629846, 8.213095], [10.840381, 3.747934, 9.655917], [2.168738, 7.509043, 7.001739], [-0.001309, 7.510018, 8.206017], [1.086913, 5.631619, 9.64287], [5.420362, 9.388871, 7.003072], [3.251746, 9.388313, 8.209627], [4.335738, 7.516832, 9.653465], [2.170491, 3.756149, 7.001697], [-0.000272, 3.752035, 8.208164], [1.09064, 1.877865, 9.65869], [5.420399, 5.632575, 7.001103], [3.254618, 5.632499, 8.210677], [4.343248, 3.75662, 9.656955], [8.671947, 7.506797, 7.002322], [6.505399, 7.509608, 8.212663], [7.586185, 5.628673, 9.661187], [2.166135, 0.000189, 7.003333], [-0.000253, -0.00078, 8.218799], [-5.420207, 9.384884, 9.663326], [5.420582, 1.877318, 7.000444], [3.252271, 1.877934, 8.211776], [-2.169287, 11.263916, 9.660435], [8.671816, 3.754443, 7.0], [6.504818, 3.754872, 8.209765], [7.585952, 1.879702, 9.662055], [8.667479, 0.001122, 7.000968], [6.50137, 0.002423, 8.213099], [1.077367, 9.390145, 9.649607], [-1.083482, 1.874256, 7.002177], [9.753667, 1.875895, 8.210512], [4.331393, 11.268054, 9.660978], [9.31433, 1.326893, 13.157337], [10.814363, 2.769145, 14.384619], [8.812868, 3.348127, 15.741243], [6.810784, 3.921746, 13.157368], [8.312921, 5.369293, 14.384052], [6.311479, 5.945632, 15.739925], [5.818217, 0.461286, 13.159215], [7.313772, 1.903025, 14.384968], [5.313224, 2.477563, 15.741605], [4.312322, 6.515458, 13.166918], [5.813786, 7.968933, 14.382446], [3.81408, 8.547913, 15.739288], [3.307928, 3.053819, 13.162163], [4.812535, 4.500756, 14.384769], [2.812045, 5.076989, 15.741259], [-4.191089, 10.859513, 13.155614], [3.811778, 1.035418, 14.38263], [1.811728, 1.611808, 15.738163], [1.820632, 9.121666, 13.170732], [3.313311, 10.568941, 14.384848], [1.313354, 11.147407, 15.741408], [0.80624, 5.658082, 13.177874], [2.312236, 7.101947, 14.391149], [0.309713, 7.680434, 15.741015], [-0.197615, 2.192238, 13.16147], [1.309607, 3.634317, 14.38766], [-0.692895, 4.213289, 15.740861], [5.313566, 9.988159, 13.157371], [0.310869, 0.170251, 14.379817], [11.317669, 0.749827, 15.738974], [-1.685229, 8.264688, 13.168876], [-0.189274, 9.703189, 14.386685], [-2.190746, 10.278498, 15.7389], [-2.69677, 4.796255, 13.164196], [-1.192446, 6.234962, 14.389297], [-3.19489, 6.813489, 15.740598], [7.814344, 7.391228, 13.156294], [-3.693351, 8.835651, 14.383312], [7.312415, 9.412806, 15.737181]]}}, "run_times": ["r²SCAN+rVV10 relaxation of a free sheet in VASP, on 8×8 k-points (3 atoms): 341 s on 16 vCPUs (Intel Xeon).", "r²SCAN and HSE06 bands of a free sheet in VASP, on 12×12 k-points (3 atoms): 122 s on 16 vCPUs (AMD EPYC).", "r²SCAN bands of a free sheet with spin–orbit coupling in VASP, on 24×24 k-points (3 atoms): 206 s on 16 vCPUs (Intel Xeon).", "r²SCAN+rVV10 relaxation of a free sheet in VASP, on 9×9 k-points (3 atoms): 334 s on 16 vCPUs (Intel Xeon).", "r²SCAN and HSE06 bands of a free sheet in VASP, on 18×18 k-points (3 atoms): 274 s on 16 vCPUs (AMD EPYC).", "r²SCAN bands of a free sheet with spin–orbit coupling in VASP, on 36×36 k-points (3 atoms): 374 s on 16 vCPUs (Intel Xeon).", "r²SCAN+rVV10 search for the stack's spacing in VASP, on 2×2 k-points (75 atoms): 787 s on 60 vCPUs (AMD EPYC).", "r²SCAN+rVV10 relaxation of the stack in VASP, on 2×2 k-points (75 atoms): 1,116 s on 60 vCPUs (Intel Xeon).", "r²SCAN+rVV10 energy and dipole of the stack in VASP, on 2×2 k-points (75 atoms): 4,232 s on 60 vCPUs (AMD EPYC).", "r²SCAN+rVV10 energy and dipole of the stack's lower sheet in VASP, on 2×2 k-points (36 atoms): 510 s on 60 vCPUs (AMD EPYC).", "r²SCAN+rVV10 energy and dipole of the stack's upper sheet in VASP, on 2×2 k-points (39 atoms): 293 s on 60 vCPUs (Intel Xeon)."]}